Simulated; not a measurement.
{"formula": "Cs2AgBiCl6", "space_group": "Fm-3m", "property": "the elastic constants, and the bulk, shear and Young's moduli", "method": {"name": "small strains, starting from the crystal as relaxed in r²SCAN", "program": "our DFT code", "run_in": "r²SCAN", "as_run": ["Our DFT code strained the relaxed crystal, in r²SCAN."], "in_general": "The cell is strained slightly along each independent direction, its atoms are relaxed, and the elastic constants are read from the stresses, in the ground state's own method and magnetic order. The moduli are Hill's means for a dense polycrystal at 0 K. They say how a perfect crystal gives at first, and nothing of when it yields or breaks. Our DFT code, VASP or ABINIT gives the forces and stresses, and our own scripts fit the constants to them. Outside our DFT code they also relax the atoms, and they correct VASP's stress for its cutoff."}, "notes": ["Our DFT code strained the relaxed crystal, in r²SCAN."], "values": {"bulk_modulus_in_GPa": 28, "shear_modulus_in_GPa": 10, "Young's_modulus_in_GPa": 28}, "structure": {"cell": {"a": 10.818}, "sites": [["Cs", "8c", 0.25, 0.25, 0.25], ["Ag", "4a", 0, 0, 0], ["Bi", "4b", 0.5, 0.5, 0.5], ["Cl", "24e", 0.2496, 0, 0]], "relaxed_in": "r²SCAN", "starting_structure": "a measured one from the Crystallography Open Database"}, "notes_on_the_results": {"notes": ["Elastic constants in GPa (atoms relaxed under strains of about 1%): C₁₁ = 45.6, C₁₂ = 19.2, C₄₄ = 8.8.", "A polycrystal, by Hill's mean: bulk modulus 28.0 GPa, shear modulus 10.4 GPa, Young's modulus 27.7 GPa, Poisson's ratio 0.34."]}, "run_times": {"this_calculation": ["Our DFT code, r²SCAN relaxation in a fixed cell for the elastic constants, 3 runs (10 atoms, 4×4×4 k-mesh): from 16 s (2 steps) to 27 s (4 steps) on 4 vCPUs (Intel Xeon), summing to 67 s."]}}